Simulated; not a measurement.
{"formula": "Ca2NbNi3As4", "space_group": "P-4m2", "property": "orbital make-up of the electronic states", "method": {"name": "r²SCAN, with Löwdin's projections of the states", "program": "our DFT code", "known_error": "In our tests on 61 crystals, our DFT code and VASP agreed within 0.05 eV on a centre and 1 point on a share nine times in ten, but another choice of orbitals often changes a share by 10 to 60% of itself, and typically moves a centre by 0.1 eV, or by 0.3 for an early metal's d and 0.7 for a metal's p."}, "notes": ["Our DFT code projects the states on free atoms' orbitals, made orthogonal by Löwdin's method, and our own script averages over energy, so counts and shares are approximate.", "A shell's centre is the mean energy of the middle 80% of its filled states, over all its element's atoms, and its marks are the means around their 10% and 90% points. Its count includes its share of the bonds, so a formally empty shell has one too.", "Energies are from the Fermi level, and states are counted down to −12 eV, or −17 for Nb 4d, As 4s and As 4p. A shell may have gaps between its marks, so its centre is a mean and needn't be a level. Weight in a distant band can pull a mark far out, and the centre too.", "Densities of states are of both spins, and are converged to about 5%, except beside narrow peaks and in dips. Those at the Fermi level are averaged over about 0.1 eV, so beside a steep edge they take in its tail.", "The rest of the states lies in shells that aren't named, such as most elements' outer s, or in no orbital, as between the atoms. Most metals' empty p shells aren't projected on, so their neighbours' counts and shares take in part of that weight.", "The empty d shell of Ca is projected on for the shares, and not for the counts.", "The d shell of Ca is wide enough to take in part of the neighbours' states, so its weight at the Fermi level can be too high."], "values": {"filled_shells": {"Nb 4d": {"electrons_per_atom": 4.6, "centre_eV": -2.53, "lower_mark_eV": -6.5, "upper_mark_eV": -0.3}, "Ni 3d": {"electrons_per_atom": 8.9, "centre_eV": -2.09, "lower_mark_eV": -4.0, "upper_mark_eV": -1.0}, "As 4s": {"electrons_per_atom": 1.7, "centre_eV": -11.86, "lower_mark_eV": -13.4, "upper_mark_eV": -7.2}, "As 4p": {"electrons_per_atom": 3.9, "centre_eV": -4.18, "lower_mark_eV": -6.4, "upper_mark_eV": -1.5}}, "states_at_the_fermi_level_per_eV_per_atom": 0.5, "mean_states_per_eV_per_atom_in_ranges_from_the_fermi_level": {"−1.5 to 0 eV": 0.72, "−0.3 to 0 eV": 0.54, "0 to 0.3 eV": 0.43, "0 to 1.5 eV": 0.42}, "shares_at_the_fermi_level_percent": {"Nb 4d": 36, "Ni 3d": 28, "As 4p": 17, "Ca 3d": 9, "As 4s": 3, "the rest": 7}, "states_at_the_fermi_level_per_eV_per_atom_of_its_element": {"Ca 3d": 0.23, "Nb 4d": 1.77, "Ni 3d": 0.47, "As 4s": 0.033, "As 4p": 0.22}}, "structure": {"cell": {"a": 4.132, "c": 10.097}, "sites": [["Ca", "2g", 0, 0.5, 0.2711], ["Nb", "1a", 0, 0, 0], ["Ni", "1b", 0.5, 0.5, 0], ["Ni", "2g", 0, 0.5, 0.6149], ["As", "1c", 0.5, 0.5, 0.5], ["As", "1d", 0, 0, 0.5], ["As", "2g", 0, 0.5, 0.8511]], "relaxed_in": "r²SCAN", "starting_structure": "a calculated one from the Alexandria database"}, "ground_state": {"method": "r²SCAN", "program": "our DFT code", "energy_above_hull_meV_per_atom": 80, "magnetic_order": "none"}, "notes_on_the_results": {"notes": ["Within 1.5 eV of the Fermi level the density of states, per eV and atom and averaged over about 0.1 eV, is highest (1.28) at the lower end of that range. Within 1.5 eV of the Fermi level it is lowest (0.25) at +0.70 eV."]}, "run_times": {"this_property": ["Our DFT code, r²SCAN single point with density of states, 2 runs (10 atoms, 324 k-points, 1,792-point k-mesh for the density of states): 52 to 56 s each on 16 vCPUs (Intel Xeon).", "Of these, the runs added for the analysis of the shells (methods run: r²SCAN) used 14 vCPU-minutes.", "Of these, the runs added for the analysis of the Fermi level (methods run: r²SCAN) used 15 vCPU-minutes.", "A calculation may also rest on runs that weren't added for it."]}}